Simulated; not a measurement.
{"formula": "Li2BeCl4", "space_group": "Pnma", "property": "elastic stiffness", "method": {"name": "r²SCAN, from the stresses under strains of about 1% with the atoms relaxed, at 0 K", "program": "dft", "known_error": "In our tests of r²SCAN on semiconductors and insulators without moments, the bulk modulus was typically 6% from the measured one (167 crystals), and the shear modulus 4%, mostly too high (57)."}, "notes": ["The constants are the independent ones, in Voigt's notation, with x along a and y in the plane of a and b.", "The first three moduli are a polycrystal's, as Hill's means of Reuss's and Voigt's bounds, and they give the sound speeds and the Debye temperature. The hydrostatic bulk modulus is a single crystal's, in the limit of zero pressure. The minimum conductivity is Cahill's estimate of what vibrations alone would carry in the same solid fully disordered, at high temperature, and isn't the crystal's.", "An elastically stable crystal can still have unstable vibrations.", "The remaining notes are on the crystal's structure and ground state.", "The gap of a halide in r²SCAN is typically 25 to 35% too narrow, by our tests."], "values": {"bulk_modulus_GPa": 26.4, "shear_modulus_GPa": 15.9, "young_modulus_GPa": 39.7, "poisson_ratio": 0.25, "elastically_stable": true, "elastic_constants_GPa": {"C11": 42.5, "C12": 16.9, "C13": 13.3, "C22": 41.5, "C23": 13.7, "C33": 69.9, "C44": 16.1, "C55": 14.4, "C66": 14.4}, "density_g_per_cm3": 2.07, "hydrostatic_bulk_modulus_GPa": 25.9, "bulk_modulus_bounds_GPa": [25.9, 26.9], "shear_modulus_bounds_GPa": [15.4, 16.3], "universal_anisotropy_index": 0.32, "bulk_over_shear_modulus": 1.66, "young_moduli_along_x_y_z_GPa": [34.7, 33.7, 63.7], "linear_compressibilities_along_x_y_z_per_TPa": [14.8, 15.3, 8.5], "longitudinal_sound_speed_km_per_s": 4.79, "transverse_sound_speed_km_per_s": 2.77, "mean_sound_speed_km_per_s": 3.07, "debye_temperature_K": 344, "minimum_lattice_thermal_conductivity_W_per_m_K": 0.81}, "structure": {"cell": {"a": 12.469, "b": 7.301, "c": 5.792}, "sites": [["Li", "4a", 0, 0, 0], ["Li", "4c", 0.2317, 0.25, 0.4904], ["Be", "4c", 0.4114, 0.25, 0.8967], ["Cl", "4c", 0.0633, 0.25, 0.7389], ["Cl", "4c", 0.4096, 0.25, 0.2426], ["Cl", "8d", 0.1633, 0.5269, 0.2571]], "relaxed_in": "r²SCAN", "starting_structure": "a calculated one from the Materials Cloud three-dimensional crystals database, as copied in the data set Massive Atomic Diversity"}, "ground_state": {"method": "r²SCAN", "program": "dft", "energy_above_hull_meV_per_atom": 0, "magnetic_order": "none"}, "run_times": {"this_property": ["r²SCAN relaxation in a fixed cell for the elastic constants, 5 runs (28 atoms, 40 k-points): from 3 s (4 steps) to 3 s (5 steps) on one H100 GPU, summing to 16 s.", "r²SCAN relaxation in a fixed cell for the elastic constants, 2 runs (28 atoms, 40 k-points): 14 s (2 steps) and 31 s (4 steps) on 4 vCPUs (AMD EPYC).", "Together these used 3.0 vCPU-minutes and 16 s of an H100."]}}